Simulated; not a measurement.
{"material": "amorphous SiO₂/largely crystalline HfO₂ with an oxide layer of 50% Gd and 50% Sc, at 3.6×10¹⁴ cations/cm²", "family": "thinner and thicker dipole layers between amorphous silica and largely crystalline hafnia", "design": {"dopant": "Gd", "codopant": "Sc", "share": 50, "cations": 4}, "added_cations_1e14_per_cm2": {"Gd": 1.81, "Sc": 1.81}, "method": "Learned potentials made this structure. NEP89 quenched the two films, and PET-MAD relaxed them, and then, with every mass set to 25 u, melted the middle of the stack at 5000 K, held it at 3200 K for 4.5 ps, cooled it to 1400 K in 9 ps and then to 100 K, and relaxed it. r²SCAN in VASP at 420 eV (PAW, Γ point, dipole correction) then relaxed it for up to 12 steps, towards 0.12 eV/Å. Atoms tagged 0 stayed where the potentials put them, and those tagged 2 moved as one body. A threshold shift is the vacuum step of a blank, which is the same stack with a layer of HfO₂, less this stack's. The learned potential is poor for open 4f shells, so it melted Y in place of Gd, and only the DFT relaxation tells the two apart. There Gd is trivalent, with its 4f electrons held in the core, so their levels are left out of the gap. Our DFT code has no PAW file of Eu, Gd or Yb with 4f in the core, so VASP calculated these cells. The undoped ones are our DFT code's. The blank's layer has as many cations as this one. What HSE06 adds to the blank is taken from a blank with eight. No cell was tested for whether bonds still join the silica to the hafnia.", "check_against_measurements": "At this dose the method failed its check. With La, Al and Y, mean shifts from the blank were 0.165 V off, where predicting no shift gives 0.166, though the three came out in the measured order. From the stack with no layer, which wasn't the check's zero, they were 0.05 V off. The measured values were interpolated or scaled from other doses, and the other elements and quantities are unchecked at this one. Measured with Gd alone, in other stacks: about −0.35 V from a cap of unknown dose, though +0.11 V without the gate's silicon overlayer (Caraveo-Frescas et al., Applied Physics Letters, 2012). Measured with Sc alone, in other stacks: −0.05 V for a whole film of its oxide, with fixed charge taken out (Adachi et al., ECS Transactions 11(4), 157, 2007).", "limits": "There is no silicon channel, gate metal or fixed charge, and the layer was put at the interface by hand. The potentials have no explicit long-range electrostatics. PET-MAD's energies favour large dipoles more than r²SCAN's do, so it probably exaggerates differences between layers. The slab's free faces can set its gap. The melt's height is fixed by an assumed volume for each oxide, which the added thickness mostly repeats.", "note": "This is one small glass. Its step scatters from glass to glass by 0.6 to 1.2 V, depending on the layer, so only the mean of many is a prediction. A state's shares are of its weight inside VASP's PAW spheres, and another division would give other shares.", "zero_of_the_shifts": "The blank only adds HfO₂ to HfO₂, which should shift nothing, yet its vacuum step lies 0.21 ± 0.05 V from that of the stack with no layer, for an unknown cause. So the zero of these shifts is unsure by about that much, and those from the blank were mostly more negative than the measured ones. This layer's mean shift is negative from the blank and positive from the stack with no layer, so the calculation doesn't show which way it moves a threshold.", "threshold_shift_of_all_cells_V": {"mean": -0.132, "standard_error": 0.083, "cells": 128, "mean_from_the_stack_with_no_layer": 0.081}, "r2SCAN": {"vacuum_step_hafnia_less_silica_eV": -1.673, "slab_gap_eV": 4.131, "highest_filled_state_shares": {"O": 0.97, "Si": 0.01, "Hf": 0.02, "Sc": 0.0, "Gd": 0.0}, "lowest_empty_state_shares": {"O": 0.14, "Si": 0.0, "Hf": 0.85, "Sc": 0.0, "Gd": 0.0}, "threshold_shift_V": 0.36, "largest_force_left_eV_per_angstrom": 0.581, "dopants": {"Gd": {"effective_coordination_number": 5.85, "oxygen_bond_angstrom": 2.334, "share_of_its_oxygens_on_Si": 0.38, "share_of_its_oxygens_on_Hf": 0.85}, "Sc": {"effective_coordination_number": 4.76, "oxygen_bond_angstrom": 2.074, "share_of_its_oxygens_on_Si": 0.55, "share_of_its_oxygens_on_Hf": 0.55}}, "Si_O_Si_bridges": 39, "oxygens_on_one_Si": 18, "O_O_bonds": 0}, "structure_from_the_learned_potentials": {"cell_angstrom": [10.5, 10.5, 28.0], "elements": "O Si O Si O O O Si Si Si Si O O O O O O O Si O O O O O O O O Si Si O O O Si Si Si Si O O O O O Si O Si Si O O Si O O O Si Si Si O O Si O O O O O O O O O O Si Si O O Si O O O O Hf O Hf O Hf O O O O O O O Hf O O O O Hf O Hf Hf Hf Hf Hf O O O O O O O O Hf Hf O O O O O O O O Hf Hf O O Hf O Hf O O Hf O Hf O Hf O O Hf O Hf O Hf Hf O Hf O O O O O O O Sc O Gd Sc Gd", "tags": "1110001101110111100011001101110100101100111100011110000000010000010000011221121111111212211212212211222212111121112221121222222221121121221211221111111111", "positions_angstrom": [[3.138, 9.596, 17.561], [2.394, 3.221, 16.814], [6.687, 2.758, 10.105], [8.991, 2.382, 6.578], [5.299, 9.043, 7.477], [9.316, 6.219, 5.492], [9.858, 7.658, 14.586], [9.605, 3.138, 11.832], [4.609, 7.704, 8.06], [3.058, 5.852, 15.91], [3.135, 0.803, 12.537], [0.928, 7.87, 12.005], [9.418, 9.768, 7.839], [8.408, 0.816, 10.425], [7.16, 5.385, 10.123], [1.581, 6.156, 15.377], [4.186, 5.179, 9.88], [3.86, 3.095, 8.365], [1.38, 1.75, 6.937], [6.755, 5.609, 5.484], [9.295, 9.652, 12.458], [4.388, 7.807, 9.689], [10.026, 8.776, 5.491], [5.055, 3.831, 6.225], [8.784, 5.922, 17.874], [2.025, 0.794, 13.721], [8.08, 2.36, 7.932], [6.907, 4.028, 11.093], [0.278, 4.428, 10.309], [9.839, 5.644, 9.761], [10.437, 7.407, 7.69], [4.462, 1.549, 13.029], [5.292, 5.45, 6.158], [2.692, 6.386, 6.509], [2.498, 0.639, 9.583], [8.342, 5.941, 9.118], [5.786, 4.631, 12.125], [9.827, 3.08, 10.181], [0.071, 2.704, 6.85], [8.96, 0.892, 5.873], [1.761, 4.284, 9.768], [8.572, 0.573, 12.051], [0.246, 4.311, 11.984], [9.887, 8.285, 11.718], [9.948, 10.167, 6.341], [8.339, 5.241, 7.677], [8.464, 3.611, 5.659], [7.507, 1.566, 9.28], [1.804, 9.715, 9.84], [8.708, 7.275, 12.153], [3.427, 9.625, 12.244], [4.161, 2.634, 6.843], [5.199, 0.071, 7.992], [8.218, 5.172, 6.058], [0.951, 0.298, 6.339], [2.693, 2.35, 6.171], [10.4, 7.28, 6.059], [2.547, 5.174, 7.602], [3.906, 0.121, 8.97], [10.032, 8.702, 10.164], [8.208, 7.57, 8.958], [5.4, 6.366, 7.525], [3.919, 6.022, 5.475], [6.625, 0.3, 8.7], [1.715, 1.569, 8.5], [2.66, 1.349, 11.05], [4.995, 1.237, 6.866], [9.597, 8.398, 8.689], [3.162, 4.442, 8.93], [3.12, 7.67, 7.403], [1.366, 6.71, 5.657], [0.791, 7.601, 15.294], [8.134, 3.772, 12.121], [2.006, 9.709, 22.521], [2.007, 6.211, 22.525], [7.251, 9.519, 15.047], [4.622, 4.567, 18.385], [2.004, 2.708, 22.522], [4.238, 8.145, 18.306], [8.726, 3.209, 17.493], [6.94, 2.568, 17.006], [0.544, 6.165, 18.924], [5.691, 2.8, 18.726], [4.211, 6.397, 14.902], [0.497, 0.523, 16.483], [4.411, 4.461, 20.512], [5.539, 9.694, 18.823], [9.661, 4.466, 20.511], [3.157, 7.959, 22.097], [6.059, 4.622, 16.881], [0.088, 9.688, 18.902], [9.664, 7.958, 20.512], [7.18, 0.668, 12.806], [3.153, 0.959, 22.094], [6.932, 0.961, 20.708], [2.184, 10.475, 15.521], [0.571, 9.709, 20.992], [5.822, 6.21, 20.996], [9.92, 7.784, 18.358], [6.784, 9.74, 16.962], [9.658, 0.965, 20.509], [1.686, 4.461, 20.707], [9.697, 9.713, 22.46], [9.695, 2.713, 22.462], [5.678, 6.293, 18.87], [9.699, 6.21, 22.467], [0.952, 3.883, 16.783], [3.071, 3.276, 18.317], [2.567, 8.319, 10.994], [10.154, 4.38, 18.26], [6.936, 4.462, 20.706], [9.667, 1.712, 12.546], [0.384, 2.574, 18.934], [2.864, 1.735, 16.402], [4.407, 0.96, 20.512], [7.258, 6.21, 22.525], [4.448, 9.712, 22.469], [7.301, 6.342, 15.134], [7.04, 6.494, 17.16], [8.403, 0.961, 22.093], [8.07, 8.309, 17.656], [4.448, 6.208, 22.465], [8.407, 7.96, 22.096], [1.691, 7.96, 20.706], [3.154, 4.458, 22.096], [7.255, 2.712, 22.523], [6.938, 7.959, 20.708], [5.818, 2.712, 20.995], [7.257, 9.709, 22.522], [9.995, 0.936, 18.11], [3.392, 4.233, 15.932], [5.819, 9.709, 20.996], [5.656, 0.942, 16.657], [5.586, 7.995, 16.846], [0.568, 2.711, 20.992], [6.578, 2.772, 15.02], [8.405, 4.461, 22.095], [1.682, 0.96, 20.705], [7.936, 7.919, 13.931], [0.57, 6.212, 20.996], [8.059, 0.735, 17.567], [4.196, 8.203, 13.799], [4.413, 7.966, 20.514], [4.445, 2.71, 22.464], [0.568, 8.045, 16.825], [6.002, 7.741, 13.117], [2.004, 8.564, 14.72], [3.426, 6.26, 17.483], [3.617, 7.008, 12.16], [5.132, 6.369, 11.058], [4.302, 9.917, 14.802], [5.889, 4.747, 14.402], [5.853, 0.871, 14.241], [4.085, 1.012, 18.256]]}, "structure_after_r2SCAN": {"cell_angstrom": [10.5, 10.5, 28.0], "elements": "O Si O Si O O O Si Si Si Si O O O O O O O Si O O O O O O O O Si Si O O O Si Si Si Si O O O O O Si O Si Si O O Si O O O Si Si Si O O Si O O O O O O O O O O Si Si O O Si O O O O Hf O Hf O Hf O O O O O O O Hf O O O O Hf O Hf Hf Hf Hf Hf O O O O O O O O Hf Hf O O O O O O O O Hf Hf O O Hf O Hf O O Hf O Hf O Hf O O Hf O Hf O Hf Hf O Hf O O O O O O O Sc O Gd Sc Gd", "tags": "1110001101110111100011001101110100101100111100011110000000010000010000011221121111111212211212212211222212111121112221121222222221121121221211221111111111", "positions_angstrom": [[3.582, 9.277, 17.343], [2.884, 2.969, 16.43], [6.752, 2.656, 10.113], [8.991, 2.382, 6.578], [5.299, 9.043, 7.477], [9.316, 6.219, 5.492], [10.175, 7.411, 14.335], [9.593, 3.124, 11.848], [4.609, 7.704, 8.06], [3.441, 5.63, 15.644], [3.398, 0.787, 12.457], [1.153, 7.799, 11.866], [9.418, 9.768, 7.839], [8.553, 0.733, 10.325], [7.18, 5.334, 10.105], [1.947, 5.94, 15.146], [4.196, 5.222, 9.822], [3.86, 3.095, 8.365], [1.38, 1.75, 6.937], [6.755, 5.609, 5.484], [9.548, 9.596, 12.381], [4.456, 7.824, 9.674], [10.026, 8.776, 5.491], [5.055, 3.831, 6.225], [9.316, 5.652, 17.492], [2.251, 0.62, 13.598], [8.08, 2.36, 7.932], [6.918, 3.954, 11.035], [0.276, 4.416, 10.311], [9.846, 5.625, 9.739], [10.437, 7.407, 7.69], [4.671, 1.575, 13.041], [5.292, 5.45, 6.158], [2.692, 6.386, 6.509], [2.54, 0.713, 9.612], [8.342, 5.941, 9.118], [5.734, 4.505, 11.992], [9.797, 3.08, 10.195], [0.071, 2.704, 6.85], [8.96, 0.892, 5.873], [1.763, 4.257, 9.779], [8.714, 0.451, 11.947], [0.232, 4.296, 11.991], [10.127, 8.24, 11.623], [9.948, 10.167, 6.341], [8.339, 5.241, 7.677], [8.464, 3.611, 5.659], [7.577, 1.502, 9.256], [1.833, 9.826, 9.989], [8.944, 7.194, 11.954], [3.777, 9.654, 12.094], [4.161, 2.634, 6.843], [5.199, 0.071, 7.992], [8.218, 5.172, 6.058], [0.951, 0.298, 6.339], [2.693, 2.35, 6.171], [10.4, 7.28, 6.059], [2.547, 5.174, 7.602], [3.906, 0.121, 8.97], [10.169, 8.698, 10.091], [8.208, 7.57, 8.958], [5.4, 6.366, 7.525], [3.919, 6.022, 5.475], [6.625, 0.3, 8.7], [1.715, 1.569, 8.5], [2.86, 1.45, 11.038], [4.995, 1.237, 6.866], [9.597, 8.398, 8.689], [3.162, 4.442, 8.93], [3.12, 7.67, 7.403], [1.366, 6.71, 5.657], [1.145, 7.372, 14.974], [8.103, 3.761, 12.152], [2.55, 9.464, 22.199], [2.551, 5.967, 22.203], [7.587, 9.271, 14.817], [5.146, 4.31, 18.113], [2.548, 2.464, 22.199], [4.733, 7.853, 18.026], [9.235, 2.864, 17.386], [7.447, 2.272, 16.781], [1.048, 5.941, 18.602], [6.211, 2.542, 18.468], [4.582, 6.276, 14.698], [0.88, 0.362, 16.267], [4.955, 4.217, 20.19], [6.027, 9.418, 18.533], [10.205, 4.222, 20.188], [3.701, 7.715, 21.775], [6.558, 4.349, 16.647], [0.566, 9.46, 18.611], [10.208, 7.714, 20.19], [7.276, 0.407, 12.611], [3.697, 0.715, 21.772], [7.476, 0.717, 20.386], [2.48, 10.219, 15.32], [1.115, 9.465, 20.67], [6.366, 5.966, 20.674], [10.415, 7.566, 18.048], [7.26, 9.468, 16.748], [10.202, 0.721, 20.187], [2.23, 4.217, 20.385], [10.241, 9.469, 22.138], [10.239, 2.469, 22.139], [6.19, 6.05, 18.572], [10.243, 5.966, 22.145], [1.426, 3.6, 16.428], [3.62, 3.064, 17.905], [2.78, 8.394, 10.915], [10.674, 4.144, 17.953], [7.48, 4.218, 20.384], [9.658, 1.686, 12.532], [0.968, 2.361, 18.643], [3.314, 1.457, 16.08], [4.951, 0.716, 20.189], [7.802, 5.966, 22.202], [4.992, 9.467, 22.147], [7.645, 6.071, 14.866], [7.533, 6.227, 16.873], [8.947, 0.717, 21.771], [8.542, 8.024, 17.393], [4.992, 5.964, 22.143], [8.951, 7.716, 21.774], [2.235, 7.716, 20.383], [3.698, 4.214, 21.773], [7.799, 2.468, 22.2], [7.482, 7.715, 20.385], [6.362, 2.468, 20.673], [7.801, 9.465, 22.2], [10.429, 0.763, 17.896], [3.813, 4.011, 15.488], [6.363, 9.465, 20.674], [6.126, 0.675, 16.421], [6.065, 7.724, 16.578], [1.112, 2.467, 20.67], [7.031, 2.499, 14.844], [8.949, 4.217, 21.773], [2.226, 0.716, 20.383], [8.201, 7.677, 13.724], [1.114, 5.967, 20.674], [8.515, 0.46, 17.31], [4.508, 8.058, 13.633], [4.957, 7.722, 20.192], [4.989, 2.466, 22.142], [0.984, 7.926, 16.485], [6.274, 7.518, 12.851], [2.365, 8.338, 14.401], [3.886, 5.949, 17.226], [3.757, 7.02, 12.086], [5.268, 6.338, 11.01], [4.576, 9.754, 14.669], [6.18, 4.422, 14.198], [6.084, 0.693, 14.14], [4.525, 0.735, 17.967]]}, "run_times": ["melt and quench of 2 cells with the learned potential PET-MAD, 64 runs (154 atoms): 2,725 to 5,747 s each on 4 vCPUs (AMD EPYC, Intel Xeon).", "r²SCAN relaxation in VASP, 128 runs (154 atoms): 889 to 4,118 s each on 16 vCPUs (AMD EPYC, Intel Xeon).", "HSE06 single point in VASP, 4 runs (154 atoms): 1,072 to 1,148 s each on 16 vCPUs (AMD EPYC, Intel Xeon)."]}